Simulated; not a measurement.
{"formula": "Sr2Au3In", "space_group": "Fmmm", "property": "Bader charges", "method": {"name": "r²SCAN, with Bader's analysis of the density", "program": "our DFT code", "known_error": "In our tests on over 100 crystals, our DFT code's and VASP's mean charges of an element differed by 0.01 e in the median, and by about 0.3 e at most, in perchlorates, where our DFT code's match a calculation with all the electrons."}, "notes": ["Sites are numbered by element in the order of the structure's list, and are given only where an element's atoms differ by 0.05 e or more.", "A Bader charge is not an oxidation state: in a salt it's usually smaller, and in an alloy it also counts how the atoms share the space.", "Our own script averages the atoms' charges, and gives any maximum of the density on a bond between two like atoms of a non-metal or metalloid to those atoms.", "Electrons between the atoms, as in an electride, count as an atom's unless the density has a maximum there.", "The values leave out spin–orbit coupling."], "values": {"mean_charges_e": {"Sr": 1.43, "Au": -0.95, "In": -0.03}, "charges_of_unlike_sites_e": {"Au1": -1.01, "Au2": -0.92}, "mean_basin_volumes_Å3": {"Sr": 19.5, "Au": 31.1, "In": 27.3}}, "structure": {"cell": {"a": 8.069, "b": 9.609, "c": 16.471}, "sites": [["Sr", "8f", 0.25, 0.25, 0.25], ["Sr", "8g", 0.24, 0, 0], ["Au", "8i", 0, 0, 0.1675], ["Au", "16m", 0, 0.247, 0.4157], ["In", "8i", 0, 0, 0.3336]], "relaxed_in": "r²SCAN", "starting_structure": "a calculated one from the Alexandria database"}, "ground_state": {"method": "r²SCAN", "program": "our DFT code", "energy_above_hull_meV_per_atom": 56, "magnetic_order": "none"}, "run_times": {"this_property": ["Our DFT code, r²SCAN single point with Bader charges (12 atoms, 252 k-points): 65 s on 4 vCPUs (Intel Xeon)."]}}